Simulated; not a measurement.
{"formula": "TiBe2", "space_group": "Fd-3m", "property": "optical response and colour of a metal", "method": {"name": "r²SCAN", "program": "dft", "known_error": "In our tests on 21 metals, its reflectance near 633 nm missed the measured one by 4 percentage points in the median, but by 19 to 28 in copper, TiN and AuAl₂, and in an earlier test by 38 in VN."}, "notes": ["The spectrum is that of independent particles, without local fields or spin–orbit coupling. The free electrons' damping isn't calculated, but taken as 0.1 eV. The transitions between bands are smeared by 0.1 eV, and their lifetimes, which would smooth peaks and dips, are left out.", "A reflectance is a flat surface's at normal incidence, and the colour is that of its mirror reflection in daylight. They and ε are means over polarisations. The film is free-standing and has that mean ε, and the sunlight is AM1.5G. The sphere is far smaller than the wavelength, and a value for a range is a mean over photon energy.", "These are the figures of the magnetic order that is given, and can change much with that order. The plasma energy and colour can be far off if the moments are false.", "The lowest plasmon is taken as the first energy at which ε₁ rises through zero with an ε₂ under 2, or under 5 if that zero is sharp. The strongest peak of energy loss can lie far higher. Over 8 eV ε₁ often grazes zero, so the plasmon can be many eV wide, and another zero could have counted. Its energy hasn't been tested against measurement.", "The remaining notes are on the crystal's structure and ground state.", "r²SCAN can give a metal moments that are too large, or that the real one lacks, and can choose the wrong order."], "structure": {"origin_choice": 2, "cell": {"a": 6.432}, "sites": [["Ti", "8a", 0.125, 0.125, 0.125], ["Be", "16d", 0.5, 0.5, 0.5]], "relaxed_in": "r²SCAN", "starting_structure": "a calculated one from the Materials Project"}, "values": {"unscreened_plasma_energy_of_free_electrons_eV": 3.67, "lowest_plasmon_eV": 18.06, "interband_onset_eV": null, "reflectance_percent": {"450 nm": 51, "550 nm": 55, "633 nm": 56, "650 nm": 55}, "permittivity_at_633_nm": {"ε1": 0.6, "ε2": 24}, "interband_ε2": {"0.5 eV": 59, "0.75 eV": 49, "1 eV": 39, "1.25 eV": 28, "1.5 eV": 20, "2 eV": 24, "3 eV": 14, "5 eV": 6.5}, "colour_CIELAB": {"L*": 79, "a*": 0, "b*": 5, "C*": 5}, "sunlight_absorbed_by_an_opaque_piece_percent": 42, "daylight_through_a_10_nm_film_percent": 23, "absorption_of_a_small_sphere_in_water_um2_per_um3": {"400 to 700 nm": 16, "700 to 1350 nm": 5.5}, "mean_interband_ε2_from_800_to_2500_nm": 38}, "ground_state": {"method": "r²SCAN", "program": "dft", "energy_above_hull_meV_per_atom": 0, "magnetic_order": "ferromagnetic"}, "notes_on_the_results": {"notes": ["The mean ε₁ first rises through zero at 1.52 eV, but with an ε₂ of 20 that is too damped to count as a plasmon. The lowest zero that is sharp, or has little loss, is the plasmon at 18.06 eV.", "Up to 8 eV, the mean ε₂ of the transitions between bands has a local peak of 10 at 7.4 eV. It is already over 1 at 0.3 eV, the lowest energy that is looked at, so no onset is given. A clear window, in which it stays under 1 just above the plasmon, is looked for only where the plasmon lies under 5 eV.", "The absorption of a small sphere of it in water has no strong, clear peak between 0.5 and 5 eV, but rises to 75 μm² per μm³ by 5 eV. The sphere's plasmon needs ε₁ near −3.5 and a small ε₂."]}, "run_times": {"this_property": ["r²SCAN single point with independent-particle optics (6 atoms, 11×11×11 k-mesh, 33 empty bands, spin-polarised): 85 s on 4 vCPUs (AMD EPYC)."]}}